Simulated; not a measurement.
{"formula": "Ba3Ag2Sn7", "space_group": "Cmmm", "property": "optical response and colour of a metal", "method": {"name": "r²SCAN", "program": "dft", "known_error": "In our tests on 21 metals, its reflectance near 633 nm missed the measured one by 4 percentage points in the median, but by 19 to 28 in copper, TiN and AuAl₂, and in an earlier test by 38 in VN."}, "notes": ["The spectrum is that of independent particles, without local fields or spin–orbit coupling. The free electrons' damping isn't calculated, but taken as 0.1 eV. The transitions between bands are smeared by 0.1 eV, and their lifetimes, which would smooth peaks and dips, are left out.", "A reflectance is a flat surface's at normal incidence, and the colour is that of its mirror reflection in daylight. They and ε are means over polarisations. The film is free-standing and has that mean ε, and the sunlight is AM1.5G. The sphere is far smaller than the wavelength, and a value for a range is a mean over photon energy.", "The lowest plasmon is taken as the first energy at which ε₁ rises through zero with an ε₂ under 2, or under 5 if that zero is sharp. The strongest peak of energy loss can lie far higher. Over 8 eV ε₁ often grazes zero, so the plasmon can be many eV wide, and another zero could have counted. Its energy hasn't been tested against measurement."], "values": {"unscreened_plasma_energy_of_free_electrons_eV": 3.27, "least_unscreened_plasma_energy_over_polarisations_eV": 2.07, "polarisation_of_plasmon_and_onset": "along a", "lowest_plasmon_eV": 11.22, "interband_onset_eV": null, "reflectance_percent": {"450 nm": 53, "550 nm": 57, "633 nm": 60, "650 nm": 61}, "permittivity_at_633_nm": {"ε1": -5.4, "ε2": 16}, "interband_ε2": {"0.5 eV": 88, "0.75 eV": 61, "1 eV": 40, "1.25 eV": 28, "1.5 eV": 21, "2 eV": 15, "3 eV": 12, "5 eV": 4.7}, "plasmonic_quality_−ε1/ε2_at_633_nm": 0.35, "colour_CIELAB": {"L*": 80, "a*": 0, "b*": 4, "C*": 4}, "sunlight_absorbed_by_an_opaque_piece_percent": 36, "daylight_through_a_10_nm_film_percent": 29, "width_of_hyperbolic_range_eV": 0.0, "absorption_of_a_small_sphere_in_water_um2_per_um3": {"400 to 700 nm": 20, "700 to 1350 nm": 4.8}, "mean_interband_ε2_from_800_to_2500_nm": 45}, "structure": {"cell": {"a": 4.853, "b": 29.986, "c": 4.993}, "sites": [["Ba", "2a", 0, 0, 0], ["Ba", "4j", 0, 0.319, 0.5], ["Ag", "4i", 0, 0.1314, 0], ["Sn", "2c", 0.5, 0, 0.5], ["Sn", "4i", 0, 0.2234, 0], ["Sn", "4i", 0, 0.4162, 0], ["Sn", "4j", 0, 0.0835, 0.5]], "relaxed_in": "r²SCAN", "starting_structure": "a calculated one from the Alexandria database"}, "ground_state": {"method": "r²SCAN", "program": "dft", "energy_above_hull_meV_per_atom": 86, "magnetic_order": "none"}, "notes_on_the_results": {"notes": ["The free electrons' plasma energy is 3.27 eV (3.9 along a, 2.1 along b and 3.5 along c). The plasmon is given for light polarised along a, where the crystal conducts best. With the transitions between bands, the lowest plasmon lies at 11.22 eV, where that polarisation's ε₁ rises through zero and ε₂, with the free electrons' part, is 0.52.", "For light polarised along a, the ε₂ of the transitions between bands is already over 1 at 0.3 eV, the lowest energy that is looked at, so no onset is given. A clear window, in which it stays under 1 just above the plasmon, is looked for only where the plasmon lies under 5 eV.", "At 633 nm, by axis, ε is −7.9 + 14i along a, 0.24 + 21i along b and −8.7 + 12i along c. Depending on the polarisation, it reflects 62% along a, 54% along b and 64% along c, a contrast of 10 points.", "The absorption of a small sphere of it in water has no strong, clear peak between 0.5 and 5 eV, but rises to 111 μm² per μm³ by 5 eV. The sphere's plasmon needs ε₁ near −3.5 and a small ε₂.", "From 0.45 eV to 1.14 eV, ε₁ is negative for one polarisation and positive for another, and that is the widest of several such stretches. But to count as hyperbolic it has to be larger in size than ε₂ in both, and no such range is 0.05 eV wide. Within that stretch it comes nearest at 0.80 eV, where ε is −43 + 65i along a, 13 + 43i along b and −45 + 66i along c."]}, "run_times": {"this_property": ["r²SCAN single point with independent-particle optics (12 atoms, 243 k-points, 197 bands, k·p interpolation between the k-points): 47 s on 16 vCPUs (AMD EPYC)."]}}